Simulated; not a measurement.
{"formula": "V2Pd8Ga", "space_group": "C2/m", "property": "orbital make-up of the electronic states", "method": {"name": "r²SCAN, with Löwdin's projections of the states", "program": "our DFT code", "known_error": "In our tests on 61 crystals, our DFT code and VASP agreed within 0.05 eV on a centre and 1 point on a share nine times in ten, but another choice of orbitals often changes a share by 10 to 60% of itself, and typically moves a centre by 0.1 eV, or by 0.3 for an early metal's d and 0.7 for a metal's p."}, "notes": ["Our DFT code projects the states on free atoms' orbitals, made orthogonal by Löwdin's method, and our own script averages over energy, so counts and shares are approximate.", "A shell's centre is the mean energy of the middle 80% of its filled states, over all its element's atoms, and its marks are the means around their 10% and 90% points. Its count includes its share of the bonds, so a formally empty shell has one too.", "Energies are from the Fermi level, and states are counted down to −12 eV, or −17 for V 3d, Ga 4s and Ga 4p. A shell may have gaps between its marks, so its centre is a mean and needn't be a level. Weight in a distant band can pull a mark far out, and the centre too.", "Densities of states are of both spins, and are converged to about 5%, except beside narrow peaks and in dips. Those at the Fermi level are averaged over about 0.1 eV, so beside a steep edge they take in its tail.", "The rest of the states lies in shells that aren't named, such as most elements' outer s, or in no orbital, as between the atoms. Most metals' empty p shells aren't projected on, so their neighbours' counts and shares take in part of that weight.", "The remaining notes are on the crystal's structure and ground state.", "A non-collinear magnetic order, of which none was calculated, may be lower.", "r²SCAN can give a metal moments that are too large, or that the real one lacks, and can choose the wrong order."], "values": {"filled_shells": {"V 3d": {"electrons_per_atom": 3.7, "centre_eV": -1.89, "lower_mark_eV": -4.7, "upper_mark_eV": -0.2}, "Pd 4d": {"electrons_per_atom": 9.3, "centre_eV": -3.11, "lower_mark_eV": -5.0, "upper_mark_eV": -1.1}, "Ga 4s": {"electrons_per_atom": 1.2, "centre_eV": -6.83, "lower_mark_eV": -8.5, "upper_mark_eV": -1.5}, "Ga 4p": {"electrons_per_atom": 2.1, "centre_eV": -3.75, "lower_mark_eV": -5.8, "upper_mark_eV": -0.7}}, "states_at_the_fermi_level_per_eV_per_atom": 0.74, "mean_states_per_eV_per_atom_in_ranges_from_the_fermi_level": {"−1.5 to 0 eV": 1.01, "−0.3 to 0 eV": 0.78, "0 to 0.3 eV": 0.71, "0 to 1.5 eV": 0.65}, "shares_at_the_fermi_level_percent": {"V 3d": 43, "Pd 4d": 40, "Ga 4p": 4, "Ga 4s": 1, "the rest": 12}, "states_at_the_fermi_level_per_eV_per_atom_of_its_element": {"V 3d": 1.74, "Pd 4d": 0.4, "Ga 4s": 0.1, "Ga 4p": 0.32}}, "structure": {"cell": {"a": 13.93, "b": 3.928, "c": 6.064, "beta": 103.69}, "sites": [["V", "4i", 0.2764, 0, 0.354], ["Pd", "4i", 0.0965, 0, 0.4608], ["Pd", "4i", 0.1786, 0, 0.9191], ["Pd", "4i", 0.3527, 0, 0.7966], ["Pd", "4i", 0.4571, 0, 0.2599], ["Ga", "2a", 0, 0, 0]], "relaxed_in": "r²SCAN", "starting_structure": "a calculated one from the Alexandria database"}, "ground_state": {"method": "r²SCAN", "program": "our DFT code", "energy_above_hull_meV_per_atom": 50, "magnetic_order": "antiferromagnetic"}, "notes_on_the_results": {"notes": ["Within 1.5 eV of the Fermi level the density of states, per eV and atom and averaged over about 0.1 eV, is highest (1.36) at the lower end of that range. Within 1.5 eV of the Fermi level it is lowest (0.58) at +0.55 eV."]}, "run_times": {"this_property": ["Our DFT code, r²SCAN single point with density of states (22 atoms, 6×6×6 k-mesh, 1,100-point k-mesh for the density of states, spin-polarised): 8.0 min on 16 vCPUs (Intel Xeon)."]}}